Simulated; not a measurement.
{"formula": "Pd5CdAl4", "space_group": "P4/mmm", "property": "electric field gradients and quadrupole couplings", "method": {"name": "r²SCAN", "program": "our DFT code", "known_error": "In our tests on 74 crystals, 83 quadrupole couplings of various elements lay typically 10% from the measured ones, and within 25% four times in five, though small ones can be far off."}, "notes": ["The gradients are for atoms at rest. Vzz is the tensor's principal value of largest size. A coupling is the size of eQVzz/h, for the isotope's tabulated quadrupole moment Q (Stone, IAEA, INDC(NDS)-0833, 2021). A site's number counts its element's sites in the structure's order."], "caution": "Some of these results are doubtful; see the notes after them.", "structure": {"cell": {"a": 3.04, "c": 15.976}, "sites": [["Pd", "1a", 0, 0, 0], ["Pd", "2g", 0, 0, 0.1915], ["Pd", "2g", 0, 0, 0.3784], ["Cd", "1d", 0.5, 0.5, 0.5], ["Al", "2h", 0.5, 0.5, 0.0961], ["Al", "2h", 0.5, 0.5, 0.2895]], "relaxed_in": "r²SCAN", "starting_structure": "a calculated one from the Alexandria database"}, "values": {"sites": {"Pd1": {"Vzz_1e21_V_per_m2": null}, "Pd2": {"Vzz_1e21_V_per_m2": null}, "Pd3": {"Vzz_1e21_V_per_m2": 0.91, "asymmetry": 0.0, "isotope": "105Pd", "quadrupole_coupling_size_MHz": 14.5, "highest_NQR_line_MHz": 4.34}, "Cd": {"Vzz_1e21_V_per_m2": -3.87, "asymmetry": 0.0}, "Al1": {"Vzz_1e21_V_per_m2": -0.03}, "Al2": {"Vzz_1e21_V_per_m2": 0.19, "asymmetry": 0.0, "Vzz_axis": "along c", "isotope": "27Al", "quadrupole_coupling_size_MHz": 0.659, "highest_NQR_line_MHz": 0.198}}}, "ground_state": {"method": "r²SCAN", "program": "our DFT code", "energy_above_hull_meV_per_atom": 18, "magnetic_order": "none"}, "notes_on_the_results": {"notes": ["In 10²¹ V/m², Vzz comes out as +0.25 (asymmetry 0.00) at Pd1 and −0.25 (asymmetry 0.00) at Pd2. That isn't given as a value, since it changes much with the k-points.", "At Al2, a coarser mesh of k-points changes the gradient by 5%.", "By Löwdin's projections, Al1's p orbital along the axis of Vzz holds 0.76 electrons, and the two across it 0.76 each on average; Al2's p orbital along the axis of Vzz holds 0.83 electrons, and the two across it 0.76 each on average. These counts move charge from anions to cations, so they compare only between sites with like neighbours, and to about 0.03 electron. In our tests an imbalance of under 0.2 electron followed the gradient poorly.", "The gradient at Pd3 is what is left of large parts that cancel. In our repeats of gradients over 0.3 × 10²¹ V/m² that passed our other checks, our DFT code's and VASP's sizes differed by over a quarter at 3 of 36 sites of Pd and 12 of 55 of Pt.", "At Pd3 and Cd, a coarser mesh of k-points may change the gradient by up to a quarter, or by 0.04 × 10²¹ V/m² where it is small.", "At Al1 the asymmetry comes out as 0.00, with Vzz along c, and 27Al's coupling and highest NQR line as 0.095 and 0.029 MHz. Only Vzz is given as a value, and it shows only that the gradient is near zero, since in a metal so small a one may be mostly the k-mesh's noise."]}, "run_times": {"this_property": ["Our DFT code, r²SCAN single point with electric field gradients, 2 runs (10 atoms): 7 s (1,350 k-points) and 9 s (2,700 k-points) on 16 vCPUs (AMD EPYC).", "Our DFT code, r²SCAN single point (10 atoms, 576 k-points): 10 s on 4 vCPUs (AMD EPYC).", "Together these used 4.9 vCPU-minutes."]}}